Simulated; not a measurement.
{"formula": "Cu2MnIn", "space_group": "Fm-3m", "property": "relaxed structure and ground state", "method": {"name": "revPBE", "program": "dft", "in_general": "The crystal is relaxed with density functional theory in a plane-wave PAW code, using revPBE, a GGA functional, with spin. DFT starts from a learned potential's guess (PET-MAD or PET-OMat) where that lies near the starting structure, and from the starting structure too where the guess goes far. A few collinear magnetic orders are tried wherever a moment survives, and the relaxation keeps the starting symmetry unless such an order lowers it. All this is at 0 K, for perfectly ordered crystals, without zero-point energy, spin–orbit coupling, a Hubbard U or long-range dispersion forces."}, "values": {"volume_Å3_per_atom": 15.37, "density_g_per_cm3": 8.02, "formation_energy_eV_per_atom": 0.059, "band_gap_eV": 0.0, "magnetic_order": "ferromagnetic", "net_spin_moment_μB_per_formula_unit": 3.83, "largest_atomic_spin_moment_μB": 3.75}, "structure": {"cell": {"a": 6.265}, "sites": [["Cu", "8c", 0.25, 0.25, 0.25], ["Mn", "4a", 0, 0, 0], ["In", "4b", 0.5, 0.5, 0.5]], "relaxed_in": "revPBE", "starting_structure": "a measured one from the Crystallography Open Database", "before_relaxation": {"space_group": "Fm-3m", "cell": {"a": 6.187}, "sites": [["Cu", "8c", 0.25, 0.25, 0.25], ["Mn", "4a", 0, 0, 0], ["In", "4b", 0.5, 0.5, 0.5]]}}, "measured": ["Measured at an unlisted temperature: a = 6.187 Å (Physica Status Solidi, Sectio A: Applied Research 3, 959, 1970; COD 1524976). The relaxed volume is 3.8% larger."], "notes_on_the_results": {"notes": ["Relaxed Cu₂MnIn: space group Fm-3m, 4 atoms in the primitive cell, 15.37 Å³ per atom, 8.02 g/cm³", "Neighbours: Cu has 4 In at 2.71 Å, 4 Mn at 2.71 Å and 6 Cu at 3.13 Å. Mn has 8 Cu at 2.71 Å and 6 In at 3.13 Å. In has 8 Cu at 2.71 Å and 6 Mn at 3.13 Å.", "Formation energy: 0.059 eV per atom, from fcc Cu (space group Fm-3m), α-Mn (space group I-43m, taken as ferrimagnetic, unlike the real metal) and tetragonal In (space group I4/mmm).", "Magnetism: ferromagnetic, with a net moment of 3.83 μB per formula unit (μ₀M = 0.726 T). The moments within atomic spheres, whose radii are about 0.4 of each atom's shortest bond and so grow with it, are Mn 3.75, In −0.04 μB.", "This is the lowest state found from five collinear starts. On the structure relaxed from parallel spins, rougher runs with fewer k-points give the states these energies in meV per Mn, by the share of Mn–Mn pairs that are opposed: parallel, 0; 1/4 at 4.43 Å and half at 6.26 Å, +35; 2/3 at 4.43 Å and none at 6.26 Å, +82; half at 4.43 Å and all at 6.26 Å, +146. With each relaxed and with the full k-points, the best other state of short period lies 65 meV per Mn higher. An order that turns over less often, as with two layers up and two down, or unevenly, as with one spin in four, lies closer to parallel spins, at +29 meV per Mn with the full k-points, but isn't counted as the best other state. The list leaves out further states, from +152 up.", "Band gap (revPBE): none, so it is a metal. The density of states at the Fermi level, averaged over about 0.1 eV, is 0.38 per eV per atom. Its spin polarisation is 17%, in favour of the minority spin."]}, "run_times": {"this_calculation": ["revPBE single point, 7 runs (spin-polarised): from 4 s (4 atoms, 6×6×6 k-mesh) to 15 s (16 atoms, 128 k-points, light settings) on 4 vCPUs (AMD EPYC), summing to 68 s.", "revPBE single point (16 atoms, 432 k-points, spin-polarised): 21 s on 16 vCPUs (Intel Xeon).", "revPBE relaxation, 3 runs (spin-polarised): from 8 s (4 atoms, 9×9×9 k-mesh, 5 steps) to 16 s (4 atoms, 15×15×15 k-mesh, 4 steps) on 4 vCPUs (AMD EPYC), summing to 37 s.", "revPBE relaxation (8 atoms, 720 k-points, spin-polarised, 4 steps): 16 s on 16 vCPUs (Intel Xeon).", "revPBE single point with band energies (4 atoms, 15×15×15 k-mesh, bands at 132 k-points, spin-polarised): 9 s on 4 vCPUs (AMD EPYC).", "Together these used 17 vCPU-minutes."]}}